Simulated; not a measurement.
{"formula": "LaH3", "space_group": "Fm-3m", "property": "effective masses", "method": {"name": "r²SCAN without spin–orbit coupling or phonons, as the bare bands' conductivity masses, averaged over each edge's carriers at 300 K", "program": "The DFT code and BoltzTraP2 26.3.1", "known_error": "In our tests against HSE06 with spin–orbit coupling, r²SCAN's mean masses were 8% off for the electrons of 12 semiconductors and 13% off for the holes of nine, which were mostly too light."}, "notes": ["The distance to the next band is the least at one k-point, among the states within 0.1 eV of the edge."], "caution": "The crystal's structure or ground state is in some doubt; see the notes after the results.", "structure": {"cell": {"a": 5.572}, "sites": [["La", "4a", 0, 0, 0], ["H", "4b", 0.5, 0.5, 0.5], ["H", "8c", 0.25, 0.25, 0.25]], "relaxed_in": "r²SCAN", "starting_structure": "a calculated one from the Materials Project"}, "values": {"electron_mass_mₑ": 0.66, "electron_density_of_states_mass_mₑ": 3.2, "effective_density_of_conduction_states_at_300_K_per_cm3": 1.4e+20, "conduction_bottom_at": "L", "distance_to_the_next_conduction_band_eV": 0.0, "hole_mass_mₑ": 0.24, "hole_density_of_states_mass_mₑ": 0.23, "effective_density_of_valence_states_at_300_K_per_cm3": 2.8e+18, "valence_top_at": "Γ", "distance_to_the_next_valence_band_eV": "over 3"}, "ground_state": {"method": "r²SCAN", "program": "dft", "energy_above_hull_meV_per_atom": 0, "magnetic_order": "none"}, "notes_on_the_results": {"notes": ["Two bands meet at the conduction bottom.", "Holes, whose edge lies at Γ: 0.24 mₑ in all directions. Their density-of-states mass, with all bands and valleys, is 0.23 mₑ. At the edge's own wavevector, the next band lies 3.59 eV lower. Among the states within 0.1 eV of the edge, that vertical distance falls to about 3.55 eV.", "The remaining notes are on the crystal's structure and ground state.", "In r²SCAN, a gap as narrow as this crystal's is often half the real one, or less."]}, "run_times": {"this_property": ["r²SCAN single point with band energies, 6 runs (4 atoms, 8×8×8 k-mesh): from 3 s (bands at 147 k-points) to 6 s (bands at 320 k-points) on 4 vCPUs (AMD EPYC), summing to 28 s.", "BoltzTraP2, band interpolation and Boltzmann transport (4 atoms, 4 bands, 535 irreducible k-points): 43 s on 4 vCPUs (Intel Xeon).", "Together these used 4.7 vCPU-minutes."]}}